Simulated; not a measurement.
{"formula": "PdF4", "space_group": "Fdd2", "property": "surface energy and band edges", "of": {"face": "(1 0 0)", "termination": "half a plane of F, with half a plane of F at 0.21 Å and Pd at 1.24 Å beneath it as cut"}, "method": {"name": "r²SCAN on a slab", "program": "dft"}, "notes": ["The cut isn't flat, but goes round some atoms.", "The cut breaks 7.3 Pd–F (2.02 Å) bonds per nm², for the two new faces together.", "The slab is bare and stoichiometric. A learned potential (PET-OMat) chose its cut and starting positions, from which r²SCAN relaxed it.", "The remaining notes are on the crystal's structure and ground state.", "In our tests on compounds of Rh, Ir, Pd, Pt or Au with oxygen or a halogen, the gap in r²SCAN was typically 30 to 50% narrower than HSE06's, which may itself be too wide."], "caution": "Some of these results are doubtful; see the notes after them.", "values": {"surface_energy_J_per_m2": null, "ionisation_energy_eV": null, "electron_affinity_eV": null}, "structure": {"cell": {"a": 9.16, "b": 9.426, "c": 5.794}, "sites": [["Pd", "8a", 0, 0, 0], ["F", "16b", 0.1132, 0.0895, 0.7807], ["F", "16b", 0.1144, 0.0915, 0.2589]], "relaxed_in": "r²SCAN", "starting_structure": "a measured one from the Crystallography Open Database", "slab": {"atoms": 30, "thickness_A": 13.7, "surface_cell": {"a": 5.53, "b": 5.53, "gamma": 116.8}}}, "ground_state": {"method": "r²SCAN", "program": "dft", "energy_above_hull_meV_per_atom": 0, "magnetic_order": "none"}, "notes_on_the_results": {"notes": ["More than 3.5 Å below the face, neighbouring atoms move 0.5 Å against each other as the slab relaxes, so it may no longer be a piece of this crystal. So its figures are unreliable, and none is given as a value."], "on_the_method": {"known_error": "None applies, since it gives no value."}}, "run_times": {"this_property": ["The learned potential PET-OMat, first guess at the structure, which DFT may not use (10 atoms): 9 s on 4 vCPUs (Intel Xeon).", "The learned potential PET-OMat, screening and relaxations of candidate slabs, 4 runs (at most 128 atoms): from 68 s (1 face) to 6.5 min (13 faces) on 16 vCPUs (Intel Xeon), summing to 11 min.", "r²SCAN single point, 9 runs: from 28 s (30 atoms, 36 k-points, cell with vacuum) to 5.0 min (80 atoms, 60 k-points, cell with vacuum) on 16 vCPUs (AMD EPYC), summing to 15 min.", "r²SCAN single point, 5 runs: from 16 s (10 atoms, 120 k-points) to 25 s (30 atoms, 9 k-points, cell with vacuum) on 4 vCPUs (AMD EPYC), summing to 1.7 min.", "r²SCAN relaxation in a fixed cell, 3 runs (cell with vacuum): from 17 s (30 atoms, 9 k-points, 6 steps) to 96 s (50 atoms, 25 k-points, 7 steps) on 16 vCPUs (AMD EPYC), summing to 2.2 min.", "r²SCAN single point with band energies (50 atoms, 36 k-points, bands at 38 k-points, cell with vacuum): 2.0 min on 16 vCPUs (AMD EPYC).", "r²SCAN single point with band energies, 2 runs (10 atoms, bands at 1 k-point): 10 s (4×4×4 k-mesh) and 13 s (5×5×5 k-mesh) on 4 vCPUs (AMD EPYC).", "HSE06 single point with band energies (10 atoms, 5×5×5 k-mesh, bands at 3 k-points): 24 s on 16 vCPUs (AMD EPYC).", "HSE06 single point (30 atoms, 9 k-points, cell with vacuum): 4.3 min on 16 vCPUs (AMD EPYC).", "Together these used 9.6 vCPU-hours.", "These runs were for 4 cuts of its faces together."]}}